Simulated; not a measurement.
{"formula": "Ba4FeGa2S6F4", "space_group": "Pnma", "property": "effective masses", "method": {"name": "r²SCAN without spin–orbit coupling or phonons, as the bare bands' conductivity masses, averaged over each edge's carriers at 300 K", "program": "The DFT code and BoltzTraP2 26.3.1"}, "notes": ["A carrier's mass is the harmonic mean over directions.", "The distance to the next band is the least at one k-point, among the states within 0.1 eV of the edge.", "A density-of-states mass is that of one band with both spins which would hold as many carriers.", "Spin–orbit coupling splits a degenerate valence top, and can make the holes' density-of-states mass lighter.", "The moments are held in their order, which a real crystal may have lost at 300 K. Another order, even of nearly the same energy, can halve or double a heavy mass.", "Values are capped at 50 mₑ. A heavier mass is only rough, and the interpolation's noise can make it far too light.", "Coordinates of k are in the reciprocal axes of the conventional cell.", "The remaining notes are on the crystal's structure and ground state.", "r²SCAN can choose the wrong magnetic order, or give one to a crystal that really has none."], "caution": "Some of these results are doubtful; see the notes after them.", "structure": {"cell": {"a": 12.661, "b": 18.922, "c": 6.113}, "sites": [["Ba", "8d", 0.002, 0.0785, 0.2431], ["Ba", "8d", 0.2482, 0.0785, 0.733], ["Fe", "4c", 0.375, 0.25, 0.9974], ["Ga", "4c", 0.0484, 0.25, 0.8634], ["Ga", "4c", 0.2025, 0.25, 0.3607], ["S", "4c", 0.0295, 0.25, 0.2408], ["S", "4c", 0.2208, 0.25, 0.7381], ["S", "8d", 0.0232, 0.6513, 0.2748], ["S", "8d", 0.2266, 0.6514, 0.7204], ["F", "8d", 0.1247, 0.501, 0.4902], ["F", "8d", 0.1255, 0.0019, 0.9902]], "relaxed_in": "r²SCAN", "starting_structure": "a measured one from the Crystallography Open Database"}, "values": {"electron_mass_mₑ": 7.3, "electron_masses_by_direction_mₑ": {"along c": 2.6, "along a": 45, "along b": "over 50"}, "electron_density_of_states_mass_mₑ": 6.8, "effective_density_of_conduction_states_at_300_K_per_cm3": 4.4e+20, "conduction_bottom_at": "zone-boundary point k = (0, 0, 0.5)", "distance_to_the_next_conduction_band_of_its_spin_eV": 0.0, "distance_to_the_conduction_bottom_of_the_other_spin_eV": 1.5, "hole_mass_mₑ": 38, "hole_masses_by_direction_mₑ": {"along c": 18, "along a": 42, "along b": "over 50"}, "hole_density_of_states_mass_mₑ": 13, "effective_density_of_valence_states_at_300_K_per_cm3": 1.2e+21, "valence_top_at": "zone-boundary point k = (0, 0, 0.5)", "distance_to_the_next_valence_band_of_its_spin_eV": 0.0, "distance_to_the_valence_top_of_the_other_spin_eV": 0.93}, "ground_state": {"method": "r²SCAN", "program": "dft", "energy_above_hull_meV_per_atom": 0, "magnetic_order": "ferromagnetic", "kind_of_order_is_decided_in_this_method": false}, "notes_on_the_results": {"notes": ["Electrons, whose edge lies at the zone-boundary point k = (0, 0, 0.5): 2.57 mₑ along c, 44.9 along a and 2600 along b, with a harmonic mean of 7.28. Their density-of-states mass, that of one band with both spins which would hold as many carriers as all their valleys do, is 6.78 mₑ. Four bands of one spin meet at the edge, to within 5 meV. The other spin's edge lies about 1.50 eV higher.", "Holes, whose edge lies at the zone-boundary point k = (0, 0, 0.5): 18.1 mₑ along c, 41.9 along a and 5800 along b, with a harmonic mean of 37.9. Their density-of-states mass, that of one band with both spins which would hold as many carriers as all their valleys do, is 13.1 mₑ. Four bands of one spin meet at the edge, to within 5 meV. The other spin's edge lies about 0.93 eV lower.", "The gap of these bands, 1.00 eV, is well under HSE06's, 3.35, but HSE06 can overstate the gaps of such compounds, so either may be the nearer.", "The remaining notes are on the crystal's structure and ground state.", "The magnetic order is undecided, since the lowest states are too close to rank with confidence.", "Without a U, the gap in r²SCAN of a compound with moments on an open d shell can be several times too narrow."], "on_the_method": {"known_error": "We have no test on magnets or on bands as narrow as its electrons' and holes', whose masses depend strongly on the functional, and whose real carriers often hop as small polarons."}}, "run_times": {"this_property": ["r²SCAN single point with band energies, 7 runs (68 atoms, 24 k-points, spin-polarised): from 90 s (bands at 2 k-points) to 9.3 min (bands at 160 k-points) on 16 vCPUs (AMD EPYC), summing to 42 min.", "BoltzTraP2, band interpolation and Boltzmann transport (68 atoms, 12 bands, 64 irreducible k-points): 3 s on 4 vCPUs (AMD EPYC).", "Together these used 11 vCPU-hours."]}}